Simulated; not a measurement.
{"formula": "LaPtZn", "space_group": "P-6m2", "property": "orbital make-up of the electronic states", "method": {"name": "r²SCAN, with Löwdin's projections of the states", "program": "our DFT code", "known_error": "In our tests on 61 crystals, our DFT code and VASP agreed within 0.05 eV on a centre and 1 point on a share nine times in ten, but another choice of orbitals often changes a share by 10 to 60% of itself, and typically moves a centre by 0.1 eV, or by 0.3 for an early metal's d and 0.7 for a metal's p."}, "notes": ["Our DFT code projects the states on free atoms' orbitals, made orthogonal by Löwdin's method, and our own script averages over energy, so counts and shares are approximate.", "A shell's centre is the mean energy of the middle 80% of its filled states, over all its element's atoms, and its marks are the means around their 10% and 90% points. Its count includes its share of the bonds, so a formally empty shell has one too.", "In our tests against measurement (in arXiv:1505.05245 and arXiv:2007.11150), r²SCAN put the d states of Zn and Cd 1.6 to 3.2 eV too high.", "Energies are from the Fermi level, and states are counted down to −12 eV, or −17 for La 5d and Zn 3d. A shell may have gaps between its marks, so its centre is a mean and needn't be a level. Weight in a distant band can pull a mark far out, and the centre too.", "Densities of states are of both spins, and are converged to about 5%, except beside narrow peaks and in dips. Those at the Fermi level are averaged over about 0.1 eV, so beside a steep edge they take in its tail.", "The rest of the states lies in shells that aren't named, such as most elements' outer s, or in no orbital, as between the atoms. Most metals' empty p shells aren't projected on, so their neighbours' counts and shares take in part of that weight.", "The d shell of La is wide enough to take in part of the neighbours' states, so its weight in the filled states and at the Fermi level can be too high.", "The f shell of La is empty in the free atom, so its count is mixed in from other states, and its weight in the filled states and at the Fermi level depends much on the projection.", "These states are calculated without spin–orbit coupling, which would split Pt 5d."], "caution": "The crystal's structure or ground state is in some doubt; see the notes after the results.", "values": {"filled_shells": {"La 5d": {"electrons_per_atom": 2.3, "centre_eV": -2.58, "lower_mark_eV": -5.6, "upper_mark_eV": -0.2}, "La 4f": {"electrons_per_atom": 0.2, "centre_eV": -2.04, "lower_mark_eV": -4.5, "upper_mark_eV": -0.2}, "Pt 5d": {"electrons_per_atom": 9.1, "centre_eV": -3.24, "lower_mark_eV": -4.4, "upper_mark_eV": -2.3}, "Zn 3d": {"electrons_per_atom": 9.9, "centre_eV": -7.45, "lower_mark_eV": -7.6, "upper_mark_eV": -7.2}}, "states_at_the_fermi_level_per_eV_per_atom": 0.61, "mean_states_per_eV_per_atom_in_ranges_from_the_fermi_level": {"−1.5 to 0 eV": 0.41, "−0.3 to 0 eV": 0.78, "0 to 0.3 eV": 0.51, "0 to 1.5 eV": 0.82}, "shares_at_the_fermi_level_percent": {"La 5d": 51, "Pt 5d": 10, "La 4f": 6, "the rest": 33}, "states_at_the_fermi_level_per_eV_per_atom_of_its_element": {"La 5d": 0.93, "La 4f": 0.11, "Pt 5d": 0.18, "Zn 3d": 0.007}}, "structure": {"cell": {"a": 4.432, "c": 3.958}, "sites": [["La", "1a", 0, 0, 0], ["Pt", "1d", "1/3", "2/3", 0.5], ["Zn", "1f", "2/3", "1/3", 0.5]], "relaxed_in": "r²SCAN", "starting_structure": "a calculated one from the Alexandria database"}, "ground_state": {"method": "r²SCAN", "program": "our DFT code", "energy_above_hull_meV_per_atom": 33, "magnetic_order": "none"}, "notes_on_the_results": {"notes": ["Within 1.5 eV of the Fermi level the density of states, per eV and atom and averaged over about 0.1 eV, is highest (1.19) at +0.95 eV. Within 1.5 eV of the Fermi level it is lowest (0.22) at −0.75 eV.", "The remaining notes are on the crystal's structure and ground state.", "The crystal lies 33 meV per atom above another structure of this formula, one built by analogy with a form of CePtZn, in space group Pnma."]}, "run_times": {"this_property": ["Our DFT code, r²SCAN single point with density of states (3 atoms, 9×9×9 k-mesh, 17×17×17 k-mesh for the density of states): 32 s on 4 vCPUs (Intel Xeon)."]}}